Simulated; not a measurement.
{"formula": "CsCeTe2", "space_group": "P6_3/mmc", "property": "relaxed structure and formation energy", "method": {"name": "r²SCAN+rVV10", "program": "dft"}, "notes": ["Two compounds that might be among its lowest competing phases, Cs₃Ce₁₁Te₁₈ (structure by analogy, space group C2/m, with 32 atoms in its primitive cell) and CsCe₃Te₅ (structure by analogy, space group Pnma, with 36 atoms in its primitive cell), went uncalculated, so the energy above the hull may be too low.", "A learned potential took the relaxation's first steps, and DFT finished it. No distortion of lower symmetry was looked for, except any that an order of spins or orbitals brings, so the crystal may be unstable against one.", "The values with spin–orbit coupling rest on a further run, with no atom moved and the spins started along c. All the others leave it out.", "The hull is built from a list of measured and predicted phases of these elements, in the same method. Most of those were relaxed by a learned potential and then loosely by DFT, which in a few left the potential's cell as it was.", "The formation energy is relative to bcc Cs, fcc Ce and trigonal Te.", "r²SCAN leaves the 4f electron of trivalent Ce at the Fermi level, which can make an insulator a metal. A partly filled 4f shell has several states in r²SCAN, and a calculation can end in one that is up to 0.1 eV per atom above the lowest.", "Its gap is called direct or indirect in the zone of the magnetic cell, which is twice as large as the crystal's primitive cell and folds its bands.", "r²SCAN+rVV10 can choose the wrong magnetic order, or give one to a crystal that really has none.", "The moment on Ce is the spin alone, without the orbital moment, which opposes the spin and is usually larger."], "caution": "Some of these results are doubtful; see the notes after them.", "values": {"formation_energy_eV_per_atom": -1.68, "energy_above_hull_meV_per_atom": 0, "cohesive_energy_eV_per_atom": 4.21, "band_gap_eV": 1.01, "gap_is_direct": true, "least_direct_gap_eV": 1.01, "density_g_per_cm3": 5.22, "volume_Å3_per_atom": 41.99, "magnetic_order": "antiferromagnetic", "kind_of_order_is_decided_in_this_method": true, "net_moment_μB_per_formula_unit": 0.0, "formation_energy_with_spin_orbit_eV_per_atom": -1.673, "band_gap_with_spin_orbit_eV": 0.93, "dimensions_of_bonding": 3, "is_polar": false, "nearest_neighbours_Å": {"Ce–Te": 3.22, "Cs–Te": 3.81}, "neighbours": {"Cs": "6 Te at 3.81 Å [CsTe₆ trigonal prism]", "Ce": "6 Te at 3.22 Å [CeTe₆ octahedron, angles 87 to 93°]", "Te": "3 Ce at 3.22 Å and 3 Cs at 3.81 Å"}, "lowest_mixture_of_other_formulas": [{"formula": "Ce2Te3", "space_group": "Pnma", "share_of_atoms": 0.625, "formation_energy_eV_per_atom": -1.74, "structure_is_from": "the Materials Project"}, {"formula": "Cs2Te", "space_group": "Pnma", "share_of_atoms": 0.375, "formation_energy_eV_per_atom": -1.257, "structure_is_from": "the Materials Project"}], "energy_above_that_mixture_meV_per_atom": -121}, "structure": {"cell": {"a": 4.682, "c": 17.692}, "sites": [["Cs", "2c", "1/3", "2/3", 0.25], ["Ce", "2a", 0, 0, 0], ["Te", "4f", "1/3", "2/3", 0.5986]], "relaxed_in": "r²SCAN+rVV10", "before_relaxation": {"source": "a calculated one from the Alexandria database", "space_group": "P6_3/mmc", "cell": {"a": 4.717, "c": 17.814}, "sites": [["Cs", "2c", "1/3", "2/3", 0.25], ["Ce", "2a", 0, 0, 0], ["Te", "4f", "1/3", "2/3", 0.5972]]}}, "notes_on_the_results": {"notes": ["Through its 6 Te, Ce shares edges with 6 Ce. That count leaves out Cs.", "Another structure of this formula, one built by analogy with a form of CsNdTe₂, in space group R-3m, lies 1 meV per atom above the crystal, which counts as a tie, and has nearly the same volume.", "Beside the open 4f shell of trivalent Ce, the gap in r²SCAN+rVV10 usually opens at the 4f levels, and one of this size was typically a third of HSE06's in our tests."], "on_the_method": {"known_error": "On compounds with a large volume per atom in our tests, it missed measured formation enthalpies by 0.06 eV per atom and volumes by 1.7% on average. Its competing phases and elements may have used any of our builds. Put on one zero, their energies agreed within 0.13 meV per atom in nine of ten, but about one magnetic run in fifty ended in another state."}}, "run_times": {"relaxation_and_ground_state": ["The learned potential PET-MAD, first guess at the structure, which DFT may not use (8 atoms): 14 s on 4 vCPUs (AMD EPYC).", "r²SCAN+rVV10 single point, 7 runs (8 atoms, spin-polarised): from 30 s to 4.8 min (both of those: 54 k-points, light settings) on 4 vCPUs (Intel Xeon), summing to 12 min.", "r²SCAN+rVV10 single point, 7 runs (spin-polarised): from 36 s (16 atoms, 64 k-points, light settings) to 6.8 min (8 atoms, 128 k-points) on 16 vCPUs (Intel Xeon), summing to 13 min.", "r²SCAN+rVV10 relaxation, 7 runs (spin-polarised): from 51 s (8 atoms, 363 k-points, 2 steps) to 5.0 min (16 atoms, 40 k-points, 5 steps) on 16 vCPUs, summing to 22 min.", "r²SCAN+rVV10 single point (8 atoms, 128 k-points, light settings): 14 s on 4 vCPUs (Intel Xeon).", "r²SCAN+rVV10 single point with band energies, 3 runs (16 atoms, spin-polarised): from 61 s (12 k-points, bands at 13 k-points) to 2.6 min (128 k-points, bands at 25 k-points) on 16 vCPUs (Intel Xeon), summing to 5.7 min.", "r²SCAN+rVV10+SOC single point with band energies (16 atoms, 12 k-points, bands at 13 k-points): 12 min on 16 vCPUs (Intel Xeon).", "Together these used 15 vCPU-hours."]}}